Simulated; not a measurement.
{"formula": "InBO3", "space_group": "Pnma", "property": "orbital make-up of the electronic states", "method": {"name": "r²SCAN, with Löwdin's projections of the states", "program": "our DFT code", "known_error": "In our tests on 61 crystals, our DFT code and VASP agreed within 0.05 eV on a centre and 1 point on a share nine times in ten, but another choice of orbitals often changes a share by 10 to 60% of itself, and typically moves a centre by 0.1 eV, or by 0.3 for an early metal's d and 0.7 for a metal's p."}, "notes": ["Our DFT code projects the states on free atoms' orbitals, made orthogonal by Löwdin's method, and our own script averages over energy, so counts and shares are approximate.", "A shell's centre is the mean energy of the middle 80% of its filled states, over all its element's atoms, and its marks are the means around their 10% and 90% points. Its count includes its share of the bonds, so a formally empty shell has one too.", "What a shell has below the lowest energy that is counted, as in the 2s bands of N, O and F, is left out, so its count can be short.", "Energies are from the valence-band top, and states are counted down to −12 eV, or −17 for In 5s. A shell may have gaps between its marks, so its centre is a mean and needn't be a level. Weight in a distant band can pull a mark far out, and the centre too.", "The shares of the highest filled and the lowest empty state are means over any states that are degenerate with them. Those within 0.3 eV can differ, since a flatter band nearby can outweigh that state.", "The rest of the states lies in shells that aren't named, such as most elements' outer s, or in no orbital, as between the atoms.", "These states are calculated without spin–orbit coupling, which would split In 5p.", "The remaining notes are on the crystal's structure and ground state.", "The gap in r²SCAN is typically 20 to 30% too narrow, by our tests."], "structure": {"cell": {"a": 6.068, "b": 7.857, "c": 4.53}, "sites": [["In", "4a", 0, 0, 0], ["B", "4c", 0.1304, 0.25, 0.4903], ["O", "4c", 0.04, 0.25, 0.2134], ["O", "8d", 0.1805, 0.0981, 0.6282]], "relaxed_in": "r²SCAN", "starting_structure": "a calculated one from the Alexandria database"}, "values": {"filled_shells": {"In 5s": {"electrons_per_atom": 0.5, "centre_eV": -5.68, "lower_mark_eV": -6.9, "upper_mark_eV": -2.9}, "In 5p": {"electrons_per_atom": 0.7, "centre_eV": -3.96, "lower_mark_eV": -6.2, "upper_mark_eV": -1.7}, "B 2p": {"electrons_per_atom": 1.0, "centre_eV": -4.53, "lower_mark_eV": -6.3, "upper_mark_eV": -2.5}, "O 2p": {"electrons_per_atom": 4.9, "centre_eV": -2.86, "lower_mark_eV": -6.1, "upper_mark_eV": -0.5}}, "shares_within_0.3_eV_of_the_valence_band_top_percent": {"O 2p": 98, "the rest": 1}, "shares_within_0.3_eV_of_the_conduction_band_bottom_percent": {"In 5s": 56, "O 2p": 6, "In 5p": 3, "B 2p": 1, "the rest": 34}, "shares_of_the_highest_filled_state_percent": {"O 2p": 98, "the rest": 1}, "shares_of_the_lowest_empty_state_percent": {"In 5s": 59, "O 2p": 4, "the rest": 37}}, "ground_state": {"method": "r²SCAN", "program": "our DFT code", "energy_above_hull_meV_per_atom": 45, "magnetic_order": "none"}, "notes_on_the_results": {"notes": ["The remaining notes are on the crystal's structure and ground state.", "The crystal lies 45 meV per atom above another structure of this formula, a measured one (COD 2010257) in space group R-3c."]}, "run_times": {"this_property": ["Our DFT code, r²SCAN single point with density of states (20 atoms, 96 k-points, 756-point k-mesh for the density of states): 19 s on 16 vCPUs (AMD EPYC)."]}}